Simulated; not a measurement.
{"formula": "Sc2Ni3Ge", "space_group": "R-3m", "property": "electric field gradients and quadrupole couplings", "method": {"name": "r²SCAN", "program": "our DFT code", "known_error": "In our tests on 74 crystals, 83 quadrupole couplings of various elements lay typically 10% from the measured ones, and within 25% four times in five, though small ones can be far off."}, "notes": ["The gradients are for atoms at rest. Vzz is the tensor's principal value of largest size. A coupling is the size of eQVzz/h, for the isotope's tabulated quadrupole moment Q (Stone, IAEA, INDC(NDS)-0833, 2021).", "The gradient at Ni is less sure than the known error says. In our repeats of gradients over 0.3 × 10²¹ V/m² that passed our other checks, our DFT code's and VASP's sizes differed by over a quarter at 17 of 48 sites of Ni and 12 of 44 of Ir, against 4% of all others."], "caution": "Some of these results are doubtful; see the notes after them.", "structure": {"cell": {"a": 4.979, "c": 11.789}, "sites": [["Sc", "6c", 0, 0, 0.3765], ["Ni", "9d", 0.5, 0, 0.5], ["Ge", "3a", 0, 0, 0]], "relaxed_in": "r²SCAN", "starting_structure": "a calculated one from the Alexandria database"}, "values": {"sites": {"Sc": {"Vzz_1e21_V_per_m2": -0.66, "asymmetry": 0.0, "Vzz_axis": "along c (towards a neighbouring Sc)", "isotope": "45Sc", "quadrupole_coupling_size_MHz": 3.51, "highest_NQR_line_MHz": 0.752}, "Ni": {"Vzz_1e21_V_per_m2": -1.71, "asymmetry": 0.66, "isotope": "61Ni", "quadrupole_coupling_size_MHz": 6.68, "highest_NQR_line_MHz": 3.57}, "Ge": {"Vzz_1e21_V_per_m2": 0.04, "asymmetry": 0.0, "isotope": "73Ge", "quadrupole_coupling_size_MHz": 0.209, "highest_NQR_line_MHz": 0.035}}}, "ground_state": {"method": "r²SCAN", "program": "our DFT code", "energy_above_hull_meV_per_atom": 41, "magnetic_order": "none"}, "notes_on_the_results": {"notes": ["At Ni and Ge, a coarser mesh of k-points may change the gradient by up to a quarter, or by 0.04 × 10²¹ V/m² where it is small.", "The remaining notes are on the crystal's structure and ground state.", "Another structure of this formula, one from Alexandria in space group P6_3/mmc, lies 33 meV per atom below the crystal."]}, "run_times": {"this_property": ["Our DFT code, r²SCAN single point with electric field gradients (6 atoms, 17×17×17 k-mesh): 15 s on 16 vCPUs (AMD EPYC).", "Our DFT code, r²SCAN single point with electric field gradients (6 atoms, 13×13×13 k-mesh): 38 s on 4 vCPUs (Intel Xeon).", "Together these used 6.5 vCPU-minutes."]}}